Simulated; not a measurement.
{"material": "amorphous Sb₄₀Se₅₂Te₈", "nominal_atomic_percent": {"Sb": 40.0, "Se": 52.0, "Te": 8.0}, "how_its_cells_were_made": "A learned potential (a NEP) cooled 6 melts of about 100 atoms (starting temperature 1200 K) at 0.7 to 2.1 K/ps, under 0.3 GPa, and another, PET-MAD, annealed them. VASP, in r²SCAN+rVV10 without spin, then relaxed each glass's atoms and volume at 0 K. The melts were cooled under a load, which was chosen to bring six trial glasses near their measured densities. So fast a quench leaves more disorder than a real glass has, and the composition may really crystallise or unmix.", "cells": 6, "density": {"method": "The volume that VASP's r²SCAN+rVV10 gave after the learned potential's quench.", "known_error": "It was about 4% under the measured density in 32 chalcogenide glasses and films.", "g_per_cm3": 5.25}, "thermal_conductivity": {"method": "Calculated by the harmonic theory of Allen and Feldman, in r²SCAN+rVV10 without spin, by our plane-wave PAW DFT code. That relaxed each cell's atoms again at its volume, to 0.003 eV/Å, and found its force constants by perturbation theory, at 300 eV and Γ. They were interpolated to 4×4×4 wavevectors, with the long-ranged forces of the Born charges. A mode's diffusivity sums its couplings to the others by the heat flux, and we gave that sum's delta function a Gaussian's standard deviation of 0.31 to 0.33 meV, which is four spacings of the lower half of the modes. The modes have Bose–Einstein statistics, and the structure is frozen at every temperature. Anharmonicity, the long free paths of sound waves, any electrons' heat and a film's interfaces are left out.", "known_error": "It usually reads low, and it failed its check on changes. For about 35 chalcogenide glasses and films at room temperature, it gave a median of about 0.75 of the measured value, and 0.6 to 1.15 for eight in ten. Most bulk selenides read about 0.7, as did Ge₂Sb₂Te₅, the best-measured film, while one laboratory's films and two Te-rich glasses mostly read high. It followed the changes among bulk Ge–Ga–Se glasses, but among like tellurides it did worse than assuming none. Other temperatures are unchecked, and many such glasses soften or crystallise below 600 K.", "numerical_tests": "In tests on about ten chalcogenide cells, another k-point moved the value at 300 K by up to 4%, and the recommended 500 eV by about 1% at most. Leaving out the Born charges' forces lowered it by 2 to 6%. VASP's force constants, with our own sum, gave 7% more in one cell. Twice the atoms moved GeSe₂'s by −1 ± 3%.", "cautions": ["Some of these results are doubtful; see the notes after them."], "at_300_k_w_per_m_k": 0.179, "its_standard_error_over_the_cells": 0.006, "by_cell_at_300_k_w_per_m_k": {"1": 0.196, "2": 0.183, "3": 0.157, "4": 0.186, "5": 0.169, "6": 0.181}, "thermal_diffusivity_at_300_k_mm2_per_s": 0.141, "by_temperature_w_per_m_k": {"100 K": 0.159, "150 K": 0.171, "200 K": 0.175, "250 K": 0.177, "300 K": 0.179, "400 K": 0.18, "500 K": 0.181, "600 K": 0.181}, "notes_on_the_results": {"cautions": ["In cell 6, some interpolated modes away from Γ are imaginary, and are left out.", "In cell 6, halving or doubling the Gaussian changes the value at 300 K by 13%.", "In cell 6, halving or doubling the Gaussian changes the value at 100 K by 15%."]}}, "minimum_thermal_conductivity": {"method": "Cahill and Pohl's formula, for comparison, with the speeds of sound from Voigt's averages of VASP's r²SCAN+rVV10 elastic constants. For those a learned potential proposed how the ions follow a strain.", "known_error": "It reads high. For about 35 chalcogenides, the value at 300 K was a median 1.3 times the measured one, and 1.1 to 2.1 for eight in ten. Such cells' Young's moduli average about 14% under the measured ones, so the speeds are probably a little low.", "longitudinal_and_transverse_speeds_km_per_s": [2.2, 1.16], "at_300_k_w_per_m_k": 0.25, "at_high_temperature_w_per_m_k": 0.25}, "thermodynamics": {"method": "Our harmonic sums over the same r²SCAN+rVV10 modes of our DFT code, at constant volume.", "known_error": "They weren't checked against measurements. They leave out anharmonicity, expansion, the glass transition and the configurational entropy.", "heat_capacity_j_per_g_k": {"100 K": 0.195, "150 K": 0.221, "200 K": 0.232, "250 K": 0.238, "300 K": 0.242, "400 K": 0.245, "500 K": 0.246, "600 K": 0.247}, "vibrational_entropy_at_300_k_j_per_k_and_mole_of_atoms": 45.9, "zero_point_energy_mev_per_atom": 21.0}, "vibrations": {"method": "Our sums over the same harmonic r²SCAN+rVV10 modes and Allen–Feldman diffusivities of our DFT code, with the cells pooled. A participation ratio is 1 where all atoms share a mode's energy equally.", "known_error": "They weren't checked against measurements. In four cells of various glasses, VASP's wavenumbers agreed within about 5 cm⁻¹ (root mean square). So small a cell describes the lowest band poorly, and overstates a localised mode's participation ratio.", "columns": ["per cent of the modes", "their mean diffusivity in mm²/s", "per cent of the conductivity at 300 K", "their mean participation ratio at Γ", "per cent of the infrared intensity at Γ, by the Born charges of every cell"], "by_wavenumber_per_cm": {"0 to 20": [3.1, 0.51, 11.4, 0.44, 0.7], "20 to 40": [10.5, 0.29, 22.3, 0.49, 2.5], "40 to 60": [13.4, 0.197, 19.3, 0.5, 5.1], "60 to 80": [13.2, 0.149, 14.3, 0.46, 8.2], "80 to 100": [11.2, 0.118, 9.5, 0.41, 9.1], "100 to 120": [7.5, 0.091, 4.9, 0.29, 9.4], "120 to 140": [4.2, 0.058, 1.7, 0.15, 8.5], "140 to 160": [5.5, 0.059, 2.3, 0.15, 13.7], "160 to 180": [8.0, 0.081, 4.4, 0.23, 19.6], "180 to 200": [9.5, 0.08, 5.2, 0.28, 13.3], "200 to 220": [10.5, 0.058, 4.1, 0.24, 7.8], "220 to 240": [3.5, 0.025, 0.6, 0.12, 2.2]}}, "dielectric_response": {"method": "Perturbation theory in r²SCAN+rVV10 by our DFT code, on one shifted k-point, with the ions' part from the harmonic modes at Γ. One soft mode can dominate that part in a cell, so these are medians over every cell.", "known_error": "These weren't checked against measurements, and defect levels in a quenched cell's gap can inflate them. In 99 chalcogenide cells the electronic constant was a median 6% above that of a method in VASP, and the static one 9%. In cells 2, 4 and 6, the program warned that the k-points may be too few for this response.", "electronic_dielectric_constant": 11.5, "static_dielectric_constant": 31.1, "mean_born_charges_e": {"Sb": 3.22, "Se": -2.23, "Te": -1.84}}, "notes_on_the_results": {"remarks": ["2 of the 6 melts showed Bragg peaks at first, and ended amorphous only when cooled again, faster."]}, "run_times": ["r²SCAN+rVV10 relaxation, perturbation theory with a field and Allen–Feldman sums in our DFT code, 6 runs (100 atoms): 994 to 1,740 s each on 16 vCPUs (AMD EPYC)."]}